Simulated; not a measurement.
{"formula": "OsP4", "space_group": "P2_1/c", "property": "dielectric response", "method": {"name": "r²SCAN perturbation theory, at 0 K", "program": "dft", "known_error": "In our tests against measurements, in r²SCAN, electronic permittivities over 5, in transition metals' compounds, were typically 16% too high (12 crystals), and static ones under 20 in those compounds were 13% off (10, mostly measured at room temperature)."}, "notes": ["In our tests on crystals that have gaps under 1.5 eV and no Pb or Bi, the electronic permittivity was up to 40% off.", "The indices and the reflectance, at normal incidence, hold well below the gap and above the vibrations, and the polarisability is by Clausius and Mossotti's relation. A single permittivity is a mean over directions, and the single index and the reflectance follow from the mean electronic permittivity. The principal indices are listed lowest first, and the birefringence is their spread.", "Tensors have x along a and y in the plane of a and b, and a Born tensor is that of the atom at its site's listed position, with a row for each direction of the field. An element's sites are numbered in the structure's order.", "The listed frequencies are harmonic, at Γ and transverse, with each degenerate set given once. Stability away from Γ wasn't calculated.", "The values leave out spin–orbit coupling."], "caution": "Some of these results are doubtful; see the notes after them.", "structure": {"cell": {"a": 4.708, "b": 4.694, "c": 7.122, "beta": 99.64}, "sites": [["Os", "2a", 0, 0, 0], ["P", "4e", 0.2162, 0.19, 0.7486], ["P", "4e", 0.378, 0.6516, 0.0891]], "relaxed_in": "r²SCAN", "starting_structure": "a calculated one from the Materials Project"}, "values": {"static_permittivity": 19.6, "electronic_permittivity": 15.1, "ionic_permittivity": 4.55, "refractive_index": 3.88, "principal_refractive_indices": [3.778, 3.908, 3.95], "birefringence": 0.171, "reflectance_below_the_gap": 0.348, "electronic_polarisability_Å3_per_formula_unit": 15.3, "static_permittivity_tensor": [[20.4, 0, 0.4], [0, 20.7, 0], [0.4, 0, 17.6]], "electronic_permittivity_tensor": [[15.1, 0, 0.4], [0, 15.6, 0], [0.4, 0, 14.5]], "born_charges_e": [{"site": "Os", "mean": -5.63, "tensor": [[-6.23, 0.18, 0.44], [-0.25, -5.56, -0.45], [-0.13, 0.41, -5.09]]}, {"site": "P1", "mean": 1.69, "tensor": [[1.65, -0.17, -0.04], [0.03, 1.39, -0.15], [0.18, -0.1, 2.03]]}, {"site": "P2", "mean": 1.12, "tensor": [[1.46, -0.01, -0.18], [0.24, 1.39, 0.17], [-0.11, 0.02, 0.51]]}], "infrared_active_frequencies_cm-1": [141, 149, 175, 205, 235, 247, 255, 291, 313, 360, 370, 463, 496, 509, 523], "permittivity_that_each_adds": [0.39, 0.12, 0.05, 0.7, 1.17, 0.79, 0.36, 0.5, 0.01, 0.19, 0.2, 0.0, 0.05, 0.01, 0.0], "other_optical_frequencies_cm-1": [220, 248, 309, 313, 374, 386, 389, 461, 493, 499, 514, 532], "highest_polar_longitudinal_frequency_cm-1": 523}, "ground_state": {"method": "r²SCAN", "program": "dft", "energy_above_hull_meV_per_atom": 17, "magnetic_order": "none"}, "notes_on_the_results": {"notes": ["The k-mesh may be coarse for the vibrations. It wasn't refined further, since a small error in their forces would change the static permittivity by under 4%.", "The least direct gap is only 1.20 eV in r²SCAN, whose gaps are usually too narrow, so the electronic permittivity and the figures that grow with it may be too large. In our tests r²SCAN's ε∞ was 7% above measurement in GaAs, but 29% in Cu₂O, whose band edge has d states.", "Of the 4.55 that the ions add to the mean permittivity, 1.17 comes from the vibration at 235 cm⁻¹ (kinetic energy 76% P and 24% Os), 0.79 from that at 247 cm⁻¹ (66% P and 34% Os) and 0.70 from that at 205 cm⁻¹ (65% P and 35% Os). The lowest vibration that adds 0.1 or more is at 141 cm⁻¹ (92% Os), and adds 0.39. The polar vibrations' mean frequency, weighted by what each adds and taken over inverse squares, is 222 cm⁻¹.", "The lowest optical vibration's kinetic energy is 92% Os, and the highest one's 100% P.", "The structure's symmetry forbids piezoelectricity.", "The remaining notes are on the crystal's structure and ground state.", "The crystal lies 17 meV per atom above another structure of this formula, one from the Materials Project in space group P-1.", "At its size, the gap in r²SCAN is typically 20 to 40% too narrow, by our tests, and can be under half the real one."]}, "run_times": {"this_property": ["r²SCAN DFPT Γ-point phonons, permittivity and Born charges with their ground state (10 atoms, 160 k-points, further k-points of its own for the field's response): 57 s on 16 vCPUs (Intel Xeon)."]}}